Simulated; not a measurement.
{"material": "amorphous Hf₇₃Al₂₇ oxide", "family": "amorphous high-κ oxides", "design": {"base": "Hf", "second": "Al", "second_percent": 27, "third": null, "third_percent": 0, "fourth": null, "fourth_percent": 0, "nitrogen": 0}, "nominal_atomic_percent": {"Al": 9.42, "Hf": 25.48, "O": 65.1}, "method": "One cell of this glass, which learned potentials quenched from the melt and DFT then relaxed. One cell's values scatter about the glass's. Springs kept the hot anions from pairing. So fast a quench leaves more disorder than a real glass has, and the composition may really crystallise or unmix. VASP then calculated the cells in r²SCAN+rVV10 at one k-point, without spin. A learned potential proposes how the ions follow a strain or a field, and directions in which it slides are pinned. That can leave one cell's modulus a fifth too high. The moduli are Voigt's averages, an upper bound. Neighbours are counted within 1.32 times the cation's usual distance to its three nearest anions, and their means are over the cations. The mean bond length averages each kind of bond's median. The formation energy is from the elements' crystals and molecules, with no correction. The electrons' responses are plain r²SCAN's. The spectrum is of independent electrons on a finer mesh, with the empty bands raised by HSE06's shift. Tauc's line is fitted where α is 30,000 to 200,000 per cm, and no gap is given where it ends well below the cells' lowest transitions. The index is at 633 nm, from ε∞ in a finite field, with that spectrum's dispersion.", "check_against_measurements": {"summary": "Against measurements on dense films and bulk glasses of oxides and oxynitrides, this method's mean error, and its root-mean-square error in a change, were: density 1% low and 5% (45 cases); Young's modulus 18% low and 21% (29 cases); index 1% high and 3% (34 cases); dielectric constant κ 3% low and 37% (76 cases); Tauc gap 13% low and 23% (31 cases, and 1 with no value). Over amorphous materials of all sorts, they were 1% high and 2% for 50 bond lengths, and 1% high and 13% for 53 coordination numbers. No formation energy or thermal conductivity was compared.", "properties": {"density": {"bar": "met", "least_change_taken_as_resolved": "12%"}, "Young's modulus": {"bar": "missed, with an error in a change of 21% (23% among films), against a bar of 11% and 64% for predicting no change", "least_change_taken_as_resolved": "26%"}, "refractive index": {"bar": "missed, with an error in a change of 4.1% among films, against a bar of 3.5% and 19% for predicting no change", "least_change_taken_as_resolved": "7%"}, "dielectric constant κ": {"bar": "missed, with an error in a change of 37% (45% among films), against a bar of 15% and 90% for predicting no change", "least_change_taken_as_resolved": "57%"}, "Tauc gap": {"bar": "missed, with an error in a change of 23%, against a bar of 9% and 39% for predicting no change", "least_change_taken_as_resolved": "26%"}, "mean bond length": {"bar": "missed, with an error in a change of 2.7% among films, against a bar of 2% and 22% for predicting no change", "least_change_taken_as_resolved": "4%"}, "mean coordination number": {"bar": "missed, with an error in a change of 13% (15% among films), against a bar of 10% and 69% for predicting no change", "least_change_taken_as_resolved": "17%"}}}, "atoms_in_the_cell": {"Al": 10, "Hf": 26, "O": 67}, "density_g_per_cm3": 7.94, "youngs_modulus_gpa": 137.633, "mean_coordination": 5.889, "mean_bond_length_angstrom": 2.041, "formation_energy_ev_per_atom": -3.589, "static_dielectric_constant": 14.935, "refractive_index": 1.983, "tauc_gap_ev": 5.677, "bulk_modulus_gpa": 129.368, "shear_modulus_gpa": 52.028, "electronic_dielectric_constant": 3.83, "hse06_gap_between_levels_at_gamma_ev": 5.717, "failures": [], "structure_from_the_learned_potential": {"cubic_cell_side_angstrom": 10.794, "positions_angstrom": {"Al": [[2.41, 1.711, 8.423], [6.93, 10.669, 2.443], [6.885, 2.975, 2.769], [6.98, 0.867, 0.009], [1.578, 8.235, 2.145], [2.159, 10.731, 3.045], [5.15, 8.914, 6.511], [8.621, 6.624, 9.062], [10.385, 9.49, 8.208], [0.721, 2.769, 2.632]], "Hf": [[9.898, 10.212, 3.997], [1.815, 9.183, 5.513], [9.173, 5.083, 3.488], [4.52, 4.235, 5.107], [7.235, 6.307, 1.003], [10.374, 7.043, 6.49], [5.217, 0.535, 8.091], [5.268, 3.306, 9.892], [6.844, 8.81, 9.636], [7.661, 2.413, 5.612], [0.186, 1.868, 5.57], [2.351, 9.187, 9.477], [4.78, 8.632, 1.666], [1.541, 5.275, 4.172], [9.191, 3.789, 0.242], [10.615, 4.155, 8.043], [7.58, 7.859, 4.049], [6.731, 6.017, 6.634], [10.678, 0.474, 0.469], [3.941, 4.708, 1.884], [8.519, 1.457, 8.551], [1.045, 5.773, 0.704], [4.619, 0.807, 4.367], [3.384, 1.019, 0.563], [4.21, 6.287, 10.101], [2.828, 6.464, 6.897]], "O": [[9.879, 10.41, 2.01], [1.951, 4.036, 2.309], [10.513, 2.362, 1.242], [1.342, 7.798, 0.396], [2.981, 10.758, 8.25], [0.479, 10.696, 5.709], [1.896, 1.595, 10.117], [5.673, 7.615, 10.732], [5.548, 5.026, 0.504], [9.21, 1.156, 4.862], [8.166, 3.466, 3.96], [9.454, 8.004, 8.191], [9.511, 8.415, 5.107], [6.506, 1.596, 4.159], [9.105, 5.582, 7.559], [0.937, 8.661, 7.343], [6.663, 9.932, 0.762], [4.753, 5.966, 6.345], [1.549, 7.11, 5.375], [9.552, 0.096, 7.693], [8.273, 7.691, 10.557], [6.998, 7.071, 8.349], [5.396, 10.082, 3.053], [0.919, 9.259, 3.551], [7.031, 10.779, 9.073], [3.568, 5.466, 3.74], [7.055, 1.507, 1.721], [3.52, 1.112, 2.583], [4.865, 4.951, 8.804], [3.08, 8.995, 2.603], [8.59, 6.784, 2.546], [7.742, 4.303, 1.734], [9.417, 2.874, 6.755], [2.572, 4.693, 5.866], [5.18, 1.061, 10.256], [5.352, 3.822, 3.15], [6.426, 4.052, 6.025], [3.942, 2.399, 5.298], [2.719, 5.066, 10.726], [6.208, 7.442, 2.565], [5.305, 9.192, 8.261], [2.925, 10.572, 4.704], [3.042, 7.37, 8.82], [8.129, 5.288, 10.176], [0.928, 1.251, 3.575], [1.159, 6.605, 2.653], [7.842, 6.044, 4.947], [4.092, 2.954, 0.691], [6.408, 7.97, 5.748], [3.712, 9.675, 0.04], [7.936, 9.795, 3.568], [0.939, 5.81, 7.576], [3.823, 6.762, 1.372], [10.387, 5.718, 4.953], [1.174, 2.526, 7.376], [4.105, 2.324, 8.369], [3.528, 8.34, 6.278], [9.828, 2.81, 9.333], [7.207, 2.643, 10.046], [1.672, 10.75, 1.314], [5.217, 10.637, 6.131], [10.255, 4.829, 1.723], [10.681, 5.033, 9.977], [6.836, 1.702, 7.335], [8.821, 0.698, 10.479], [0.466, 9.932, 9.675], [0.232, 3.545, 4.173]]}}, "structure_relaxed_by_dft": {"cubic_cell_side_angstrom": 10.776, "positions_angstrom": {"Al": [[2.389, 1.693, 8.419], [6.914, 10.667, 2.454], [6.885, 2.972, 2.762], [6.97, 0.866, 0.005], [1.555, 8.244, 2.119], [2.148, 10.703, 3.037], [5.136, 8.898, 6.51], [8.596, 6.625, 9.047], [10.364, 9.481, 8.184], [0.733, 2.766, 2.627]], "Hf": [[9.875, 10.197, 3.993], [1.808, 9.162, 5.499], [9.155, 5.082, 3.494], [4.514, 4.243, 5.101], [7.233, 6.308, 1.006], [10.347, 7.03, 6.475], [5.196, 0.54, 8.078], [5.266, 3.299, 9.885], [6.825, 8.808, 9.631], [7.643, 2.401, 5.596], [0.182, 1.87, 5.562], [2.326, 9.138, 9.489], [4.765, 8.609, 1.673], [1.54, 5.284, 4.158], [9.192, 3.786, 0.254], [10.596, 4.149, 8.029], [7.552, 7.847, 4.045], [6.725, 6.006, 6.635], [10.654, 0.47, 0.454], [3.953, 4.693, 1.876], [8.491, 1.473, 8.527], [1.074, 5.741, 0.712], [4.608, 0.8, 4.358], [3.378, 1.005, 0.561], [4.232, 6.266, 10.069], [2.82, 6.458, 6.887]], "O": [[9.849, 10.403, 2.005], [1.939, 4.061, 2.278], [10.514, 2.362, 1.237], [1.364, 7.787, 0.364], [2.961, 10.732, 8.25], [0.481, 10.684, 5.701], [1.876, 1.585, 10.116], [5.675, 7.592, 10.739], [5.546, 5.004, 0.495], [9.196, 1.161, 4.85], [8.157, 3.457, 3.953], [9.428, 7.996, 8.174], [9.501, 8.393, 5.091], [6.513, 1.56, 4.132], [9.07, 5.572, 7.55], [0.93, 8.636, 7.334], [6.649, 9.923, 0.767], [4.743, 5.965, 6.33], [1.538, 7.098, 5.364], [9.529, 0.106, 7.673], [8.265, 7.697, 10.543], [6.97, 7.067, 8.354], [5.381, 10.059, 3.05], [0.911, 9.248, 3.538], [7.012, 10.775, 9.053], [3.563, 5.459, 3.726], [7.04, 1.514, 1.708], [3.501, 1.104, 2.575], [4.907, 4.94, 8.769], [3.068, 8.966, 2.605], [8.571, 6.783, 2.545], [7.73, 4.3, 1.73], [9.386, 2.877, 6.741], [2.562, 4.687, 5.848], [5.173, 1.063, 10.238], [5.359, 3.817, 3.154], [6.425, 4.051, 6.0], [3.944, 2.401, 5.29], [2.744, 5.04, 10.674], [6.182, 7.406, 2.577], [5.291, 9.177, 8.257], [2.924, 10.544, 4.687], [3.056, 7.354, 8.801], [8.139, 5.293, 10.168], [0.931, 1.244, 3.565], [1.146, 6.617, 2.637], [7.847, 6.037, 4.949], [4.079, 2.934, 0.699], [6.398, 7.951, 5.753], [3.727, 9.646, 0.038], [7.916, 9.777, 3.571], [0.934, 5.799, 7.558], [3.802, 6.73, 1.358], [10.378, 5.696, 4.953], [1.16, 2.519, 7.375], [4.078, 2.318, 8.371], [3.517, 8.326, 6.268], [9.805, 2.812, 9.319], [7.198, 2.64, 10.025], [1.663, 10.683, 1.301], [5.201, 10.617, 6.118], [10.243, 4.833, 1.727], [10.695, 5.008, 9.966], [6.802, 1.713, 7.315], [8.803, 0.705, 10.457], [0.451, 9.92, 9.652], [0.243, 3.537, 4.164]]}}, "run_times": ["melt and quench on the learned potential PET-MAD-S 1.6, 6 runs (98 to 103 atoms): 4,710 to 4,910 s each on 4 vCPUs (AMD EPYC).", "r²SCAN+rVV10 relaxation in VASP, 6 runs (98 to 103 atoms): 224 to 498 s each on 16 vCPUs (AMD EPYC, Intel Xeon).", "r²SCAN response to a field in VASP, 4 runs (98 to 103 atoms): 670 to 1,364 s each on 16 vCPUs (AMD EPYC, Intel Xeon).", "r²SCAN+rVV10 force constants in VASP, 4 runs (98 to 103 atoms): 366 to 830 s each on 16 vCPUs (AMD EPYC).", "r²SCAN+rVV10 elastic constants in VASP, 6 runs (98 to 103 atoms): 756 to 1,774 s each on 16 vCPUs (AMD EPYC, Intel Xeon).", "HSE06 levels in VASP, 4 runs (98 to 103 atoms): 146 to 325 s each on 16 vCPUs (AMD EPYC, Intel Xeon).", "r²SCAN optical spectrum in VASP, 4 runs (98 to 103 atoms): 541 to 836 s each on 16 vCPUs (AMD EPYC, Intel Xeon)."]}